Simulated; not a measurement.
{"material": "amorphous ZrSiO₄", "defect": "C in place of O", "method": "These results are calculated by density functional theory, in the hybrid HSE06 unless a key names another functional. The film is modelled by 6 periodic cells, with no surface, which were chosen from 8 for a low energy, a wide gap and few dangling bonds. First the learned potential PET-MAD-S 1.6 quenched them from the melt at about 70 K/ps, with springs to keep hot anions from pairing. r²SCAN then aged each by keeping whichever of over 100 local disturbances lowered it, and r²SCAN+rVV10 relaxed it to zero stress. Plain r²SCAN then relaxed its atoms once more. Each site is a random O atom of a cell. The film only relaxes about the defect, and isn't melted or annealed with it, so an impurity that was there during growth may be bonded otherwise. Our plane-wave PAW DFT code relaxed each charge at fixed volume and spin, first in r²SCAN (500 eV) from distorted starts and from the neighbouring charges' structures, and then in HSE06 (450 eV) from the best of those, at Γ. Spin–orbit coupling and zero-point motion are left out. Charged cells have Kumagai and Oba's correction, and vertical levels that of Gake et al., both in our own code, with the film's dielectric constants from perturbation theory in r²SCAN, at Γ in one to three of its cells.", "known_error": "In our tests, mostly on vacancies, H and main-group guests in oxides and nitrides, a site's thermodynamic level in HSE06 moved by 0.05 eV in VASP at the same structures (root mean square), by 0.2 in a cell four times as large, and by 0.2 with 60% more starts, which moved a mean of six sites by 0.1. Most hardly moved, and a few by 1 eV or more. Those starts moved HSE06's vertical levels by 0.4 eV, and formation energies in both HSE06 and r²SCAN by 0.2, apart from two sites in Si₃N₄. Where we compared them, HSE06's gaps of such cells lay from about 1.5 eV under measured ones (SiO₂ and AlN) to about 1 over (Nb₂O₅), so whether a level near an edge is in a real film's gap isn't settled.", "check_against_measurements": "In HSE06, eleven vertical levels in amorphous oxides were 0.9 eV from measured absorption, photoemission and detrapping energies (root mean square), which misses our bar of 0.6, though an absorption also has the attraction that these leave out. The error in a change was 1.2 eV, against 2.1 for predicting none. HSE06's thermodynamic levels in two silicate glasses failed against redox potentials in melts: under 80% of pairs were in order, and changes were worse than predicting none. A melt compensates each charge and these cells don't, and the errors follow the defect's charge, by about 1 eV for each unit.", "definitions": "A level is the Fermi level at which two relaxed charges are equal in energy, whatever barrier lies between them. A vertical level keeps the atoms of its first charge, and has no attraction between electron and hole. Each method's edges are its own highest filled and lowest empty levels of the same cell with nothing added. They can be tail states, and they and the film's own traps can lie on the miscoordinated atoms that a fast quench leaves. U is the level at which a charge gains an electron less that at which it loses one. It is given only at sites where every carrier is on or beside the defect, so its mean needn't be the difference of the mean levels. A carrier counts as spread if under about half of it lies in a sphere of 15 atoms' volume. So small a cell can't hold a shallow, hydrogen-like state. A state with no unpaired electron is spin-restricted. Each method has its own state of each charge, which is the lowest that it found, except that one with a spread carrier has to be 0.7 eV lower to count, and one with a carrier trapped elsewhere 0.5 eV. Charges that weren't tried can be lower, as the film itself can trap further carriers. A bond is any contact within 0.45 Å of the covalent radii's sum that no third atom bridges at over 80°. Formation energies have the Fermi level at the method's own valence edge, and exchange atoms with graphite and O₂ molecules. They leave out what the glass itself gained, where undoing the defect shows a gain. An atom's spin or share is that in its Voronoi cell.", "charges_tried": ["+2", "+1", "0", "−1", "−2"], "site": "1 of 6", "place_angstrom": [4.7, 3.52, 0.77], "bonds_of_the_O_that_was_there_in_r2scan": "Zr at 2.00, Zr at 2.07, Zr at 2.15 Å", "the_host_cells_atoms_by_number_of_bonds_in_r2scan": {"O": {"2": 33, "3": 36, "4": 3}, "Si": {"4": 18}, "Zr": {"5": 2, "6": 8, "7": 8}}, "structure_before_relaxing_made_from_the_r2scan_host": {"lattice_angstrom": [[11.084, 0.265, -0.068], [0.266, 10.973, -0.042], [-0.077, -0.032, 11.637]], "positions_angstrom": {"O1": [9.82, 7.13, 3.69], "O2": [6.81, 10.39, -0.11], "O3": [0.65, 6.3, 7.88], "O4": [3.04, 5.74, 3.39], "O5": [5.1, 5.88, 1.93], "O6": [3.77, 9.4, 2.96], "O7": [9.84, 10.8, 1.28], "O8": [6.15, 8.23, 4.03], "O9": [10.54, 1.87, 10.4], "O10": [9.14, 4.56, 3.2], "O11": [3.61, 0.54, 6.44], "O12": [2.41, 5.33, 5.92], "O13": [9.44, 2.36, 5.81], "O14": [3.63, 9.75, 8.67], "O15": [0.62, 1.64, 1.38], "O16": [1.26, 1.11, 7.42], "O17": [5.19, 9.36, 6.3], "O18": [3.4, 1.99, 8.78], "O19": [8.19, 1.02, 10.53], "O20": [6.31, 7.93, 1.06], "O21": [9.7, 0.48, 8.25], "O22": [0.41, 2.14, 4.1], "O23": [9.75, 4.09, 0.67], "O24": [5.47, 8.5, 10.26], "O25": [9.22, 1.44, 3.34], "O26": [6.6, 11.03, 8.93], "O27": [5.15, 2.72, 3.49], "O28": [2.81, 7.47, 1.52], "O29": [5.91, 5.91, 10.99], "O30": [2.58, 11.62, 3.25], "O31": [2.23, 10.15, 1.15], "O32": [3.21, 5.61, 11.14], "O33": [-0.2, 10.83, 5.17], "O34": [10.44, 7.26, 10.0], "O35": [5.66, 1.77, 10.92], "O36": [8.77, 8.61, 8.5], "O37": [7.02, 0.33, 2.56], "O38": [8.23, 7.01, 6.43], "O39": [6.8, 1.05, 5.56], "O40": [7.72, 5.67, 1.35], "O41": [0.64, 8.27, 0.5], "O42": [2.64, 7.86, 10.18], "O43": [11.5, 5.07, 9.98], "O44": [0.98, 8.96, 3.02], "O45": [5.12, 11.03, 4.19], "O46": [3.79, 7.74, 5.06], "O47": [10.28, 8.83, 6.35], "O48": [7.5, 3.05, 1.66], "O49": [4.28, 0.6, 1.42], "O50": [0.59, 4.91, 3.74], "O51": [8.47, 2.7, 8.61], "O52": [1.67, 10.47, 10.31], "O53": [1.19, 5.09, 0.95], "O54": [7.66, 9.38, 6.22], "O55": [7.71, 4.5, 6.45], "O56": [4.53, 4.56, 9.02], "O57": [5.95, 7.52, 7.99], "O58": [5.62, 3.04, 6.74], "O59": [8.12, 8.2, 10.94], "O60": [3.11, 2.89, 6.31], "O61": [2.38, 3.17, 2.58], "O62": [5.27, 5.6, 5.72], "O63": [3.52, 6.6, 7.83], "O64": [8.94, 9.84, 3.62], "O65": [9.41, 5.48, 8.22], "O66": [10.05, 5.34, 5.6], "O67": [1.21, 8.91, 8.28], "O68": [1.12, 7.1, 4.92], "O69": [1.86, 9.39, 5.95], "O70": [2.33, 3.05, 11.3], "O71": [10.15, 9.88, 10.37], "Si72": [9.38, 8.56, 10.0], "Si73": [1.81, 5.68, 4.46], "Si74": [3.42, 10.78, 2.12], "Si75": [9.24, 1.53, 9.41], "Si76": [8.89, 5.51, 6.68], "Si77": [2.78, 1.64, 7.34], "Si78": [8.79, 8.51, 6.91], "Si79": [10.12, 5.56, 3.99], "Si80": [6.32, 6.26, 0.89], "Si81": [6.64, 0.58, 10.47], "Si82": [10.74, 6.03, 8.91], "Si83": [1.71, 8.65, 1.64], "Si84": [10.19, 1.62, 4.61], "Si85": [8.52, 4.29, 1.71], "Si86": [2.29, 9.29, 9.44], "Si87": [1.38, 1.95, 2.82], "Si88": [8.92, 11.12, 2.53], "Si89": [6.65, 8.75, 11.36], "Zr90": [0.4, 3.31, -0.05], "Zr91": [5.95, 7.39, 5.97], "Zr92": [6.93, 10.21, 4.43], "Zr93": [1.34, 6.52, 11.27], "Zr94": [3.6, 9.84, 5.12], "Zr95": [5.77, 2.05, 1.76], "Zr96": [4.45, 6.58, 9.76], "Zr97": [10.69, 8.82, 4.27], "Zr98": [4.88, 1.88, 5.24], "Zr99": [4.35, 7.42, 3.09], "Zr100": [1.96, 7.36, 6.81], "Zr101": [3.2, 4.63, 1.51], "Zr102": [4.08, 3.05, 10.37], "Zr103": [0.37, 10.51, 7.14], "Zr104": [11.0, 0.06, 11.61], "Zr105": [4.13, 4.61, 6.97], "Zr106": [7.69, 2.56, 6.78], "Zr107": [5.52, 9.49, 8.31], "C108": [4.7, 3.52, 0.77]}}, "gap_in_hse06_ev": 5.65, "gap_in_r2scan_ev": 4.43, "levels": [{"charges": "+2/+1", "above_valence_edge_in_hse06_ev": 3.19, "below_conduction_edge_in_hse06_ev": 2.46, "above_valence_edge_in_r2scan_ev": 2.32}, {"charges": "+1/0", "above_valence_edge_in_hse06_ev": 3.71, "below_conduction_edge_in_hse06_ev": 1.95, "above_valence_edge_in_r2scan_ev": 2.91}, {"charges": "0/−1", "above_valence_edge_in_hse06_ev": 4.17, "below_conduction_edge_in_hse06_ev": 1.48, "above_valence_edge_in_r2scan_ev": 3.28}, {"charges": "−1/−2", "above_valence_edge_in_hse06_ev": 3.95, "below_conduction_edge_in_hse06_ev": 1.71, "above_valence_edge_in_r2scan_ev": 3.17}, {"charges": "0/−2", "above_valence_edge_in_hse06_ev": 4.06, "below_conduction_edge_in_hse06_ev": 1.6, "above_valence_edge_in_r2scan_ev": 3.22}], "vertical_levels": [{"from_charge": "+2", "to_charge": "+1", "above_valence_edge_in_hse06_ev": 4.45, "below_conduction_edge_in_hse06_ev": 1.2}, {"from_charge": "+1", "to_charge": "+2", "above_valence_edge_in_hse06_ev": 1.78, "below_conduction_edge_in_hse06_ev": 3.88}, {"from_charge": "+1", "to_charge": "0", "above_valence_edge_in_hse06_ev": 4.8, "below_conduction_edge_in_hse06_ev": 0.85}, {"from_charge": "0", "to_charge": "+1", "above_valence_edge_in_hse06_ev": 2.51, "below_conduction_edge_in_hse06_ev": 3.14}, {"from_charge": "−1", "to_charge": "0", "above_valence_edge_in_hse06_ev": 1.75, "below_conduction_edge_in_hse06_ev": 3.91}, {"from_charge": "−1", "to_charge": "−2", "above_valence_edge_in_hse06_ev": 5.11, "below_conduction_edge_in_hse06_ev": 0.55}, {"from_charge": "−2", "to_charge": "−1", "above_valence_edge_in_hse06_ev": 2.85, "below_conduction_edge_in_hse06_ev": 2.8}], "u_by_charge_in_hse06_ev": {"+1": 0.51, "0": 0.46, "−1": -0.22}, "states_in_hse06": [{"charge": "+2", "unpaired_electrons": 0, "carriers": "on or beside the defect", "lowest_of_the_charges_tried_at_fermi_levels": "below 3.19 eV", "formation_energy_in_r2scan_ev": 3.13, "correction_included_in_hse06_ev": 0.64, "bonds_of_the_added_C": "O at 1.24, Zr at 2.18 Å", "new_bonds_between_anions": ["O70–C108 at 1.24 Å"], "other_minima": [{"uncorrected_energy_over_this_in_hse06_ev": 0.2, "unpaired_electrons": 0}], "unpaired_electrons_tried_in_either_method": [0, 2], "starts": {"HSE06": 2, "r²SCAN": 16}, "largest_force_ev_per_angstrom": 0.025, "relaxed_positions_of_atoms_that_moved_over_0.15_angstrom": {"O1": [9.59, 7.14, 4.01], "O2": [6.54, 10.56, -0.16], "O3": [0.79, 6.31, 8.25], "O4": [2.94, 5.87, 3.48], "O6": [3.57, 9.4, 3.04], "O8": [6.09, 8.23, 3.87], "O9": [10.52, 1.91, 10.61], "O10": [8.94, 4.62, 3.25], "O11": [3.78, 0.62, 6.41], "O13": [9.26, 2.18, 5.91], "O14": [3.8, 9.75, 8.62], "O15": [0.77, 2.09, 1.72], "O16": [1.42, 1.1, 7.34], "O17": [5.43, 9.5, 6.15], "O18": [3.46, 2.52, 8.48], "O19": [8.21, 0.85, 10.53], "O20": [6.13, 7.97, 0.96], "O21": [9.98, 0.58, 8.4], "O22": [0.32, 2.11, 4.43], "O23": [9.7, 4.14, 0.81], "O24": [5.67, 8.52, 10.06], "O26": [6.46, 11.31, 8.86], "O27": [4.98, 2.76, 3.02], "O29": [5.74, 5.81, 11.01], "O31": [1.97, 10.14, 1.28], "O32": [3.29, 5.25, 10.36], "O33": [-0.26, 10.72, 5.26], "O34": [9.82, 7.13, 9.73], "O35": [5.76, 2.01, 10.99], "O36": [8.43, 8.98, 8.49], "O37": [7.11, 0.32, 2.43], "O38": [8.56, 6.82, 6.98], "O41": [0.77, 8.04, 0.27], "O42": [2.97, 7.81, 10.16], "O43": [11.47, 5.28, 10.43], "O44": [0.74, 8.59, 2.91], "O45": [5.14, 11.03, 4.03], "O47": [10.35, 8.82, 6.56], "O48": [7.35, 3.09, 1.6], "O49": [4.1, 0.55, 1.42], "O50": [0.42, 5.06, 3.66], "O51": [8.33, 2.56, 8.7], "O52": [1.87, 10.38, 10.38], "O53": [1.88, 4.8, 1.0], "O54": [7.78, 8.93, 5.92], "O55": [7.76, 4.42, 6.68], "O56": [5.11, 4.7, 8.64], "O57": [5.88, 7.56, 7.81], "O58": [5.62, 3.05, 6.4], "O59": [8.09, 8.51, 11.09], "O60": [3.16, 2.89, 5.98], "O61": [2.4, 3.28, 3.48], "O62": [5.28, 5.61, 5.51], "O63": [3.54, 6.51, 7.7], "O65": [9.85, 4.92, 8.28], "O66": [10.04, 5.13, 5.64], "O67": [1.4, 8.91, 8.33], "O68": [1.02, 7.12, 5.05], "O70": [2.59, 2.57, 11.13], "O71": [10.26, 9.71, 10.24], "Si72": [9.19, 8.58, 9.92], "Si74": [3.23, 10.78, 2.18], "Si76": [9.07, 5.27, 6.91], "Si77": [2.86, 1.78, 7.16], "Si78": [8.85, 8.4, 7.01], "Si79": [9.96, 5.56, 4.08], "Si81": [6.61, 0.72, 10.4], "Si82": [10.74, 5.96, 9.12], "Si83": [1.59, 8.53, 1.57], "Si84": [10.1, 1.51, 4.73], "Si85": [8.37, 4.34, 1.75], "Si86": [2.51, 9.24, 9.47], "Si87": [1.38, 2.08, 3.24], "Si89": [6.56, 8.89, 11.36], "Zr90": [0.33, 3.36, 0.25], "Zr91": [5.95, 7.41, 5.8], "Zr93": [1.88, 6.32, 11.34], "Zr95": [5.88, 1.7, 1.54], "Zr96": [4.72, 6.63, 9.41], "Zr98": [4.85, 1.88, 4.99], "Zr100": [1.88, 7.29, 6.93], "Zr101": [3.57, 4.22, 2.24], "Zr102": [4.3, 3.47, 10.06], "Zr103": [0.51, 10.49, 7.2], "Zr104": [11.0, -0.11, 11.42], "Zr105": [4.16, 4.61, 6.77], "Zr107": [5.67, 9.59, 8.19], "C108": [3.32, 2.97, 0.48]}}, {"charge": "+1", "unpaired_electrons": 1, "carriers": "on or beside the defect", "lowest_of_the_charges_tried_at_fermi_levels": "above 3.19 eV and below 3.71 eV", "formation_energy_in_r2scan_ev": 5.45, "correction_included_in_hse06_ev": 0.16, "bonds_of_the_added_C": "O at 1.32, Zr at 2.08, Zr at 2.26, Zr at 2.75 Å", "new_bonds_between_anions": ["O70–C108 at 1.32 Å"], "atoms_with_most_spin": [{"atom": "C108", "spin": 0.5}, {"atom": "Zr101", "spin": 0.15, "from_the_added_atom_angstrom": 2.1, "bonds": "O at 1.94, C at 2.08, O at 2.16, O at 2.20, O at 2.27, O at 2.36 Å"}, {"atom": "O70", "spin": 0.14, "from_the_added_atom_angstrom": 1.3, "bonds": "C at 1.32, Zr at 2.12, Zr at 2.49 Å"}], "unpaired_electrons_tried_in_either_method": [1, 3], "starts": {"HSE06": 1, "r²SCAN": 20}, "largest_force_ev_per_angstrom": 0.02, "relaxed_positions_of_atoms_that_moved_over_0.15_angstrom": {"O1": [9.62, 7.18, 3.94], "O2": [6.64, 10.59, -0.22], "O3": [0.92, 6.37, 8.2], "O4": [2.9, 5.83, 3.46], "O6": [3.61, 9.33, 3.01], "O8": [6.0, 8.19, 4.08], "O10": [8.94, 4.63, 3.21], "O11": [3.7, 0.64, 6.34], "O13": [9.28, 2.29, 5.84], "O14": [3.93, 9.92, 8.82], "O15": [0.8, 1.85, 1.53], "O16": [1.35, 1.17, 7.24], "O18": [3.38, 2.65, 8.33], "O21": [9.95, 0.58, 8.34], "O22": [0.29, 2.06, 4.24], "O24": [5.72, 8.52, 10.13], "O26": [6.59, 11.35, 8.78], "O27": [5.04, 2.73, 3.07], "O31": [2.0, 10.05, 1.24], "O32": [3.34, 5.29, 10.32], "O33": [-0.33, 10.77, 5.22], "O34": [10.0, 7.25, 9.71], "O35": [5.8, 2.01, 10.87], "O36": [8.49, 9.04, 8.58], "O37": [7.04, 0.29, 2.39], "O38": [8.53, 6.94, 6.91], "O41": [0.76, 7.88, 0.29], "O42": [2.99, 7.83, 10.1], "O43": [11.52, 5.27, 10.32], "O44": [0.78, 8.56, 2.9], "O47": [10.26, 8.92, 6.54], "O48": [7.34, 3.1, 1.52], "O49": [4.17, 0.41, 1.41], "O50": [0.41, 5.02, 3.68], "O52": [1.84, 10.4, 10.38], "O53": [1.76, 4.81, 0.98], "O54": [7.61, 9.19, 6.16], "O55": [7.72, 4.49, 6.72], "O56": [5.1, 4.73, 8.61], "O58": [5.62, 3.01, 6.44], "O59": [8.19, 8.51, 11.13], "O60": [3.16, 2.9, 5.84], "O61": [2.35, 3.17, 3.26], "O62": [5.19, 5.53, 5.44], "O63": [3.77, 6.67, 7.49], "O65": [9.86, 5.07, 8.22], "O66": [9.96, 5.19, 5.6], "O67": [1.56, 9.02, 8.22], "O68": [0.97, 7.07, 5.06], "O69": [1.77, 9.4, 5.8], "O70": [2.66, 2.68, 11.16], "O71": [10.33, 9.83, 10.34], "Si73": [1.64, 5.67, 4.5], "Si74": [3.26, 10.67, 2.13], "Si76": [9.01, 5.39, 6.87], "Si77": [2.79, 1.83, 7.04], "Si79": [9.94, 5.59, 4.04], "Si81": [6.69, 0.75, 10.34], "Si82": [10.83, 6.04, 9.04], "Si83": [1.59, 8.45, 1.54], "Si84": [10.04, 1.55, 4.66], "Si86": [2.58, 9.31, 9.48], "Si87": [1.36, 1.95, 3.07], "Si89": [6.65, 8.91, 11.38], "Zr90": [0.46, 3.42, 0.21], "Zr91": [5.58, 7.35, 5.99], "Zr93": [1.89, 6.29, 11.31], "Zr95": [5.81, 1.74, 1.44], "Zr96": [4.77, 6.65, 9.43], "Zr98": [4.9, 1.84, 4.98], "Zr101": [3.66, 4.17, 2.23], "Zr102": [4.29, 3.45, 10.04], "Zr105": [4.14, 4.54, 6.77], "Zr107": [5.76, 9.59, 8.26], "C108": [3.59, 3.05, 0.48]}}, {"charge": "0", "unpaired_electrons": 0, "carriers": "on or beside the defect", "lowest_of_the_charges_tried_at_fermi_levels": "above 3.71 eV and below 4.06 eV", "formation_energy_in_r2scan_ev": 8.36, "bonds_of_the_added_C": "O at 1.41, Zr at 2.00, Zr at 2.19, Zr at 2.51 Å", "new_bonds_between_anions": ["O70–C108 at 1.41 Å"], "other_minima": [{"uncorrected_energy_over_this_in_hse06_ev": 0.9, "unpaired_electrons": 2}], "unpaired_electrons_tried_in_either_method": [0, 2], "starts": {"HSE06": 2, "r²SCAN": 25}, "largest_force_ev_per_angstrom": 0.046, "relaxed_positions_of_atoms_that_moved_over_0.15_angstrom": {"O1": [9.65, 7.19, 3.91], "O2": [6.65, 10.6, -0.22], "O3": [0.9, 6.41, 8.18], "O4": [2.91, 5.84, 3.48], "O5": [5.22, 5.9, 2.07], "O6": [3.6, 9.33, 3.05], "O8": [5.99, 8.21, 4.12], "O10": [8.96, 4.63, 3.16], "O13": [9.27, 2.32, 5.83], "O14": [3.96, 10.0, 8.91], "O15": [0.79, 1.8, 1.53], "O16": [1.33, 1.19, 7.24], "O17": [4.97, 9.34, 6.46], "O18": [3.34, 2.68, 8.36], "O21": [9.92, 0.57, 8.31], "O22": [0.28, 2.07, 4.23], "O24": [5.72, 8.52, 10.16], "O26": [6.65, 11.34, 8.77], "O27": [5.13, 2.71, 3.17], "O29": [5.73, 5.89, 11.08], "O31": [2.0, 10.05, 1.25], "O32": [3.29, 5.33, 10.29], "O34": [10.01, 7.25, 9.73], "O35": [5.8, 2.01, 10.83], "O36": [8.49, 9.01, 8.59], "O38": [8.49, 6.95, 6.86], "O40": [7.76, 5.72, 1.19], "O41": [0.77, 7.9, 0.3], "O42": [2.99, 7.86, 10.1], "O43": [11.53, 5.25, 10.27], "O44": [0.8, 8.56, 2.91], "O47": [10.23, 8.94, 6.54], "O48": [7.32, 3.12, 1.49], "O49": [4.18, 0.37, 1.43], "O50": [0.43, 5.0, 3.7], "O52": [1.81, 10.41, 10.39], "O53": [1.66, 4.85, 0.99], "O54": [7.55, 9.22, 6.19], "O55": [7.71, 4.48, 6.73], "O56": [5.1, 4.74, 8.65], "O58": [5.62, 2.99, 6.51], "O59": [8.2, 8.52, 11.14], "O60": [3.17, 2.9, 5.85], "O61": [2.36, 3.17, 3.21], "O62": [5.2, 5.52, 5.49], "O63": [3.78, 6.67, 7.51], "O65": [9.84, 5.11, 8.19], "O66": [9.93, 5.19, 5.57], "O67": [1.63, 9.06, 8.19], "O68": [0.97, 7.05, 5.08], "O69": [1.71, 9.39, 5.76], "O70": [2.72, 2.7, 11.28], "O71": [10.33, 9.84, 10.33], "Si73": [1.66, 5.65, 4.52], "Si74": [3.26, 10.67, 2.15], "Si76": [8.99, 5.4, 6.85], "Si77": [2.79, 1.84, 7.07], "Si78": [8.74, 8.53, 7.05], "Si79": [9.95, 5.59, 4.01], "Si81": [6.71, 0.76, 10.33], "Si83": [1.6, 8.44, 1.54], "Si84": [10.04, 1.57, 4.65], "Si86": [2.6, 9.35, 9.49], "Si87": [1.37, 1.95, 3.06], "Si89": [6.67, 8.92, 11.4], "Zr90": [0.53, 3.41, 0.2], "Zr91": [5.57, 7.36, 6.04], "Zr93": [1.87, 6.28, 11.33], "Zr95": [5.71, 1.79, 1.39], "Zr96": [4.76, 6.66, 9.46], "Zr98": [4.92, 1.83, 5.03], "Zr101": [3.81, 4.14, 2.32], "Zr102": [4.26, 3.47, 10.13], "Zr105": [4.15, 4.52, 6.83], "Zr107": [5.76, 9.59, 8.3], "C108": [3.77, 3.16, 0.58]}}, {"charge": "−1", "unpaired_electrons": 1, "carriers": "on or beside the defect", "formation_energy_in_r2scan_ev": 11.63, "correction_included_in_hse06_ev": 0.17, "bonds_of_the_added_C": "Zr at 2.03, Zr at 2.19, Zr at 2.19 Å", "atoms_with_most_spin": [{"atom": "C108", "spin": 0.72}], "unpaired_electrons_tried_in_either_method": [1], "starts": {"HSE06": 1, "r²SCAN": 20}, "largest_force_ev_per_angstrom": 0.035, "relaxed_positions_of_atoms_that_moved_over_0.15_angstrom": {"O3": [0.76, 6.4, 8.01], "O4": [2.96, 5.82, 3.5], "O5": [5.36, 5.93, 2.27], "O8": [6.04, 8.22, 4.25], "O12": [2.29, 5.24, 5.98], "O14": [3.9, 10.02, 8.98], "O16": [1.23, 1.21, 7.14], "O17": [4.78, 9.2, 6.58], "O18": [3.21, 2.76, 8.21], "O24": [5.66, 8.47, 10.23], "O26": [6.66, 11.15, 8.8], "O27": [5.23, 2.64, 3.39], "O28": [3.03, 7.53, 1.47], "O29": [5.67, 5.95, 11.2], "O32": [3.13, 5.37, 10.43], "O40": [7.78, 5.69, 1.18], "O41": [0.8, 8.07, 0.37], "O42": [2.86, 7.85, 10.05], "O44": [0.97, 8.68, 2.94], "O45": [5.18, 10.89, 4.31], "O46": [3.63, 7.74, 5.07], "O47": [10.13, 8.93, 6.41], "O53": [1.26, 5.02, 0.79], "O54": [7.44, 9.45, 6.4], "O56": [4.92, 4.67, 8.82], "O59": [8.2, 8.3, 11.08], "O60": [3.18, 2.86, 5.73], "O61": [2.38, 3.15, 2.81], "O62": [5.14, 5.44, 5.54], "O63": [3.73, 6.61, 7.55], "O66": [9.9, 5.34, 5.53], "O67": [1.59, 9.07, 8.14], "O68": [1.0, 7.03, 5.05], "O69": [1.67, 9.36, 5.72], "O70": [2.2, 2.7, 10.85], "Si77": [2.69, 1.85, 6.98], "Si78": [8.66, 8.55, 6.98], "Si83": [1.75, 8.52, 1.55], "Si86": [2.53, 9.35, 9.47], "Zr91": [5.55, 7.26, 6.09], "Zr93": [1.49, 6.33, 11.11], "Zr95": [5.82, 1.89, 1.39], "Zr96": [4.64, 6.57, 9.59], "Zr98": [4.99, 1.76, 5.18], "Zr101": [4.06, 4.14, 2.73], "Zr102": [3.9, 3.41, 10.34], "Zr105": [4.09, 4.44, 6.96], "Zr107": [5.67, 9.49, 8.35], "C108": [4.51, 3.55, 0.83]}}, {"charge": "−2", "unpaired_electrons": 0, "lowest_of_the_charges_tried_at_fermi_levels": "above 4.06 eV", "formation_energy_in_r2scan_ev": 14.8, "correction_included_in_hse06_ev": 0.64, "bonds_of_the_added_C": "Zr at 1.97, Zr at 2.03, Zr at 2.10 Å", "unpaired_electrons_tried_in_either_method": [0], "starts": {"HSE06": 1, "r²SCAN": 10}, "largest_force_ev_per_angstrom": 0.048, "relaxed_positions_of_atoms_that_moved_over_0.15_angstrom": {"O3": [0.77, 6.4, 7.99], "O4": [2.94, 5.83, 3.48], "O5": [5.35, 5.97, 2.26], "O8": [6.02, 8.23, 4.24], "O14": [3.89, 10.04, 8.98], "O16": [1.23, 1.21, 7.13], "O17": [4.79, 9.21, 6.58], "O18": [3.2, 2.77, 8.19], "O24": [5.64, 8.49, 10.23], "O26": [6.7, 11.12, 8.78], "O28": [3.01, 7.53, 1.46], "O29": [5.72, 6.0, 11.17], "O32": [3.15, 5.4, 10.45], "O35": [5.61, 1.79, 10.75], "O37": [7.05, 0.11, 2.55], "O40": [7.77, 5.65, 1.21], "O41": [0.78, 8.08, 0.36], "O42": [2.86, 7.87, 10.06], "O44": [0.96, 8.67, 2.94], "O45": [5.16, 10.9, 4.29], "O46": [3.62, 7.73, 5.09], "O47": [10.14, 8.91, 6.42], "O53": [1.3, 5.04, 0.8], "O54": [7.46, 9.44, 6.37], "O56": [4.92, 4.66, 8.83], "O59": [8.2, 8.27, 11.06], "O60": [3.17, 2.86, 5.71], "O61": [2.31, 3.17, 2.78], "O62": [5.16, 5.45, 5.58], "O63": [3.73, 6.61, 7.56], "O66": [9.9, 5.33, 5.55], "O67": [1.59, 9.07, 8.13], "O68": [1.0, 7.02, 5.06], "O69": [1.67, 9.36, 5.72], "O70": [2.17, 2.69, 10.83], "Si77": [2.69, 1.86, 6.96], "Si78": [8.66, 8.55, 6.96], "Si83": [1.74, 8.52, 1.55], "Si86": [2.52, 9.36, 9.47], "Zr90": [0.55, 3.36, 0.0], "Zr91": [5.55, 7.27, 6.09], "Zr93": [1.51, 6.34, 11.12], "Zr95": [5.77, 1.99, 1.31], "Zr96": [4.64, 6.56, 9.59], "Zr98": [4.97, 1.79, 5.13], "Zr101": [4.02, 4.14, 2.59], "Zr102": [3.92, 3.39, 10.42], "Zr105": [4.09, 4.43, 6.97]}}]}